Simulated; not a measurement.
{"formula": "LaFeCo3B", "space_group": "P6/mmm", "property": "relaxed structure and formation energy", "method": {"name": "r²SCAN", "program": "dft", "known_error": "On magnetic metals in our tests, it missed measured formation enthalpies by 0.08 eV per atom and volumes by 2% on average. Its competing phases and elements may have used any of our builds. Put on one zero, their energies agreed within 0.13 meV per atom in nine of ten, but about one magnetic run in fifty ended in another state."}, "notes": ["A learned potential took the relaxation's first steps, and DFT finished it. No distortion of lower symmetry was looked for, except any that an order of spins or orbitals brings, so the crystal may be unstable against one.", "The hull is built from a list of measured and predicted phases of these elements, in the same method. Most of those were relaxed by a learned potential and then loosely by DFT, which in a few left the potential's cell as it was.", "In our tests the cohesive energies of 22 transition metals missed by 0.4 eV per atom on average, and a compound carries its elements' errors in proportion.", "The states at the Fermi level are averaged over about 0.1 eV.", "A label such as La1 counts that element's sites, in the structure's order.", "Our list of phases has no other structure of this formula, so none was compared.", "r²SCAN puts the magnetic metals Cr, Fe and Co too low in energy beside many of their compounds, so one that has been made can seem unstable, most of all where that element is among its competing phases. In our tests, the formation energies of CoSb, Co₂P, Zr₂Co, HfCo₂, FeGe, FeSi and Cr₃Si lay about 0.1 to 0.2 eV per atom above measured ones, but those of Pt's alloys with Cr or Fe (CrPt₃, FePt, FePt₃ and Fe₃Pt) lay about as far below.", "r²SCAN can give a metal moments that are too large, or that the real one lacks, and can choose the wrong order."], "caution": "Some of these results are doubtful; see the notes after them.", "structure": {"cell": {"a": 5.177, "c": 6.761}, "sites": [["La", "1a", 0, 0, 0], ["La", "1b", 0, 0, 0.5], ["Fe", "2c", "1/3", "2/3", 0], ["Co", "6i", 0.5, 0, 0.2904], ["B", "2d", "1/3", "2/3", 0.5]], "relaxed_in": "r²SCAN", "before_relaxation": {"source": "a guess, made by putting other elements into another crystal's structure, and relaxing or resizing it with learned potentials", "space_group": "P6/mmm", "cell": {"a": 5.198, "c": 6.693}, "sites": [["La", "1a", 0, 0, 0], ["La", "1b", 0, 0, 0.5], ["Fe", "2c", "1/3", "2/3", 0], ["Co", "6i", 0.5, 0, 0.2916], ["B", "2d", "1/3", "2/3", 0.5]]}}, "values": {"formation_energy_eV_per_atom": -0.13, "energy_above_hull_meV_per_atom": 138, "cohesive_energy_eV_per_atom": 4.96, "band_gap_eV": 0.0, "states_at_fermi_level_per_eV_per_atom": 0.74, "unenhanced_sommerfeld_coefficient_mJ_per_K2_per_mol_of_atoms": 1.74, "density_g_per_cm3": 8.09, "volume_Å3_per_atom": 13.08, "magnetic_order": "ferromagnetic", "kind_of_order_is_decided_in_this_method": false, "net_moment_μB_per_formula_unit": 4.96, "dimensions_of_bonding": 3, "is_polar": false, "nearest_neighbours_Å": {"Co–B": 2.06, "Fe–Co": 2.47, "La–Co": 2.95, "La–Fe": 2.99}, "neighbours": {"La1": "6 Fe at 2.99 Å, 12 Co at 3.25 Å and 2 La at 3.38 Å", "La2": "12 Co at 2.95 Å, 6 B at 2.99 Å and 2 La at 3.38 Å", "Fe": "6 Co at 2.47 Å, 3 La at 2.99 Å and 3 Fe at 2.99 Å", "Co": "2 B at 2.06 Å (93° apart), 2 Fe at 2.47 Å, 5 Co (4 at 2.59 and 1 at 2.83 Å) and 4 La (2 at 2.95 and 2 at 3.25 Å)", "B": "6 Co at 2.06 Å and 3 La at 2.99 Å [BCo₆La₃ tricapped trigonal prism]"}, "lowest_mixture_of_other_formulas": [{"formula": "LaCo2B2", "space_group": "I4/mmm", "share_of_atoms": 0.417, "formation_energy_eV_per_atom": -0.437, "structure_is_from": "the Materials Project"}, {"formula": "Fe3Co4", "space_group": "I4/mmm", "share_of_atoms": 0.389, "formation_energy_eV_per_atom": -0.189, "structure_is_from": "Alexandria"}, {"formula": "LaCo", "space_group": "P6_3/mmc", "share_of_atoms": 0.139, "formation_energy_eV_per_atom": -0.07, "structure_is_from": "our own calculations"}, {"formula": "LaCo3", "space_group": "R-3m", "share_of_atoms": 0.056, "formation_energy_eV_per_atom": -0.036, "structure_is_from": "Alexandria"}], "energy_above_that_mixture_meV_per_atom": 138}, "notes_on_the_results": {"notes": ["The formation energy is relative to double hcp La, ferromagnetic bcc Fe, ferromagnetic fcc Co (lower in r²SCAN than its usual form) and α-rhombohedral B.", "The relaxed crystal is itself among the listed phases, one built by analogy with a form of NdFeCo₃B.", "The magnetic order is undecided, since the lowest states are too close to rank with confidence."]}, "run_times": {"relaxation_and_ground_state": ["The learned potential PET-OMat, first guess at the structure, which DFT may not use (12 atoms): 8 s on 4 vCPUs (AMD EPYC).", "r²SCAN single point, 7 runs (12 atoms): from 14 s (384 k-points, light settings) to 44 s (384 k-points, spin-polarised, light settings) on 4 vCPUs (AMD EPYC), summing to 3.1 min.", "r²SCAN single point, 27 runs (spin-polarised): from 8 s (24 atoms, 192 k-points, light settings) to 76 s (12 atoms, 384 k-points, light settings) on 16 vCPUs (AMD EPYC), summing to 13 min.", "r²SCAN relaxation, 6 runs (spin-polarised): from 14 s (12 atoms, 294 k-points, 6 steps) to 66 s (48 atoms, 98 k-points, 5 steps) on 16 vCPUs (AMD EPYC), summing to 2.9 min.", "r²SCAN single point with band energies (12 atoms, 800 k-points, bands at 146 k-points, spin-polarised): 27 s on 16 vCPUs (AMD EPYC).", "Together these used 4.7 vCPU-hours."]}}